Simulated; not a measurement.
{"formula": "Mg2CdSeS2", "space_group": "Cmc2_1", "property": "point defect", "of": {"defect": "In on Cd's site"}, "method": {"name": "r²SCAN+rVV10 supercell at one k-point, searched from several starting structures in PBEsol, corrected for its size, and set against HSE06's band edges", "program": "VASP 6.6.1, with our DFT code for the band edges and the permittivity, and pydefect 0.10.1 for the correction", "known_error": "Twenty donors' levels were 0.15 eV from measured ones on average, but the seven deeper than 0.1 eV were 0.4 off and the worst 1.4; formation energies were 0.5 eV off for Schottky and Frenkel pairs, nearly all in halides, and a like calculation of neutral oxygen vacancies was 0.8 eV off."}, "notes": ["Charges from +1 to −1 were calculated, in a supercell of 48 atoms whose images lie 9.7 Å apart. There, at one mean-value k-point, away from Γ, VASP relaxed eleven defect structures with PBEsol, and then, with r²SCAN+rVV10, the best at each charge that the defect held. A relaxation stops, often at its first step in the second functional, once it is predicted to gain under 4 meV more in the first or 8 meV in the second, and that gain is counted. One that runs out of steps may have up to 50 meV left. The size correction (after Kumagai and Oba) uses a static permittivity of 7.0 to 7.7 by axis.", "The remaining notes are on the crystal's structure and ground state.", "The gap in r²SCAN+rVV10 is typically 20 to 30% too narrow, by our tests."], "caution": "Some of these results are doubtful; see the notes after them.", "structure": {"cell": {"a": 12.379, "b": 7.112, "c": 6.644}, "sites": [["Mg", "8b", 0.1739, 0.1601, 0], ["Cd", "4a", 0, 0.3201, 0.4829], ["Se", "4a", 0, 0.3205, 0.8823], ["S", "8b", 0.1735, 0.1604, 0.3684]], "relaxed_in": "r²SCAN+rVV10", "starting_structure": "a calculated one from the Alexandria database"}, "values": {"host_band_gap_eV": 3.44, "stable_charges": [1, 0], "further_charges_may_be_stable": true, "transition_levels": [{"charges": "+1/0", "above_valence_band_eV": null, "below_conduction_band_eV": null}], "formation_energy_with_fermi_level_at_valence_band_top_eV": {"+1": -1.9, "0": null, "-1": 4.12}, "formation_energy_with_fermi_level_in_mid_gap_eV": -0.18, "growth_for_these_energies": {"favours_the_defect": "most", "chemical_potentials_from_elements_at_0_K_eV": {"In": 0.0, "Cd": -0.14}, "in_equilibrium_with": ["the phases into which the crystal would decompose, in its place", "solid CdSe from the Materials Project", "solid InSe from the Materials Project"]}, "unpaired_electrons": {"+1": 0, "0": 1}}, "ground_state": {"method": "r²SCAN+rVV10", "program": "our DFT code", "energy_above_hull_meV_per_atom": 59, "magnetic_order": "none"}, "notes_on_the_results": {"notes": ["Aligned by the mean electrostatic potential, HSE06's valence-band top lies 0.37 eV below r²SCAN+rVV10's, and its conduction-band bottom 0.14 eV above r²SCAN+rVV10's, whose gap is 2.92 eV with the supercell's settings. Unless it is said below, a deep level stays put while those edges move, so its depth changes by that edge's shift.", "It isn't known whether the defect can turn negative.", "At a charge of +1, it has 2 S at 2.48 Å and 2 Se at 2.56 Å, where Cd had 2 S at 2.55 Å and 2 Se at 2.65 Å. At a charge of 0 the defect has the localised electron. 42% of its orbital is on one In, with 24% in all on two Se and 25% in all on two S nearby. The In's 2 bonds to S, of 2.48 Å, lengthen by 0.20 Å, and its 2 bonds to Se, of 2.56 Å, lengthen by 0.20 Å.", "At a charge of −1 it or the atoms near it can rearrange, but the best such structure that was found misses being stable by 0.03 eV where it comes nearest: it has 2 S at 2.85 Å and 2 Se at 3.02 to 3.10 Å, where Cd had 2 S at 2.55 Å and 2 Se at 2.65 Å, and lies 0.7 Å off the site, and one Se atom has moved 0.7 Å away from the defect's site.", "These energies put the crystal 59 meV per atom above its competing phases of other formulas, so it is taken as level with them, which narrows the chemical potentials' range or fixes them.", "The following capture's numbers are only for information, and aren't settled, since the energy of one of its two charges isn't. At a charge of 0 the defect can capture a hole from the valence-band top, which frees 2.55 eV. The atoms then move, by 3.3 amu^½ Å in mass-weighted distance, and give 0.74 eV to phonons, so the emission peaks at 1.81 eV. Of that relaxation, 0.16 eV is the correction for the cell's size, mostly for the ions' polarisation beyond it. The motion and its forces are only those within the cell. By the forces that set off that motion, the phonons' mean energy is 29 meV, and so the Huang–Rhys factor is 25. That makes the band 0.35 eV wide at half its height in the cold, and 0.49 eV at 300 K. The two states' parabolas cross 1.1 eV up, which is the classical barrier to capture without light. Any error in HSE06's gap passes into these energies.", "At a charge of 0 the electron is loosely trapped. In our tests such ones came out up to 1.1 eV deeper than in HSE06, so that charge's energy and levels aren't settled.", "These numbers aren't settled, and are only for information. With the Fermi level at the valence-band top, the formation energy came out at 0.66 eV at a charge of 0. A localised carrier's energy is from an orbital of the distorted cell without it, and moves with its band edge from r²SCAN to HSE06. Counted from the valence-band top, the runs put the level (+1/0) at 2.55 eV.", "With the Fermi level less than 1.90 eV above the valence-band top its energy is below zero, so it would form until it had pushed the Fermi level back. No growth is in equilibrium with so unstable a crystal. Its own atoms' chemical potentials are on average 0.06 eV higher than those that are used, and one element's may be many times that, which would shift the formation energies, but not the levels.", "Only the nearest neighbours are listed, so longer bonds may be left out. HSE06 often makes so wide a gap too narrow, by a few tenths of an eV or, in the widest, by over 2 eV, so levels may lie further from one edge or both than is given, and one just inside the true gap may be missed. The edges' error also passes into the formation energies of charged states, and of those with a shallow or localised carrier."]}, "run_times": {"this_property": ["Our DFT code, r²SCAN single point, 2 runs (12 atoms): 8 s (36 k-points) and 43 s (128 k-points) on 4 vCPUs.", "Our DFT code, r²SCAN single point with band energies, 3 runs (12 atoms): from 18 s (36 k-points, bands at 4 k-points) to 36 s (36 k-points, bands at 63 k-points) on 4 vCPUs (Intel Xeon), summing to 77 s.", "Our DFT code, HSE06 single point with band energies (12 atoms, 36 k-points, bands at 1 k-point): 70 s on 16 vCPUs (Intel Xeon).", "Our DFT code, r²SCAN DFPT Γ-point phonons, permittivity and Born charges with their ground state (12 atoms, 72 k-points, further k-points of its own for the field's response): 35 s on 16 vCPUs (AMD EPYC).", "pydefect, finite-size charge corrections, 16 runs: 2 to 4 s each on 4 vCPUs, summing to 38 s.", "Its runs, timed or not, include those on the perfect crystal, and any on an element, but not those behind its hull of competing phases."]}}